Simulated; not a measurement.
{"formula": "Rb2MnSnS4", "space_group": "I-4", "property": "magnetocrystalline anisotropy and orbital moments", "method": {"name": "r²SCAN with spin–orbit coupling, in the projected form, by second variation", "program": "dft", "known_error": "On insulators with first-row d³ or high-spin d⁵ ions in our tests, it missed the measured anisotropy by up to 0.35 meV per magnetic atom. On eight of those in the DFT code, second variation missed by up to 0.13 meV, which was half of that crystal's measured value, and gave the wrong sign for one with a tiny anisotropy. r²SCAN has no unique form for spins that can tilt. On 60 random magnets with small cells, in the DFT code but with older PAW data and coarser k-meshes, the spin–orbit part in its multicollinear form, which we trust less, differed from the projected form's by a median of 21%, and had the other sign for 6. In the projected form, second variation came within 10% of self-consistent runs for 56 of the 58 of those that had both."}, "notes": ["In the calculated order, spins are opposed in all of the Mn–Mn pairs at 6.69 Å and in none at 7.34 Å. The real crystal's pattern can be another.", "The anisotropy is for 0 K, and includes the dipolar energy. We haven't tested the orbital moments against measurements.", "The remaining notes are on the crystal's structure and ground state.", "Without a U, the gap in r²SCAN+rVV10 of a compound with moments on an open d shell can be several times too narrow.", "r²SCAN+rVV10 can choose the wrong magnetic order, or give one to a crystal that really has none."], "caution": "Some of these results are doubtful; see the notes after them.", "values": {"anisotropy_constant_MJ_per_m3": -0.05, "anisotropy_energy_meV_per_magnetic_atom": -0.071, "easy_plane_at_right_angles_to": "c", "direction_is_clear_of_the_known_error": false, "orbital_moments_μB": {"spins along c": {"Mn": 0.006}, "spins along a": {"Mn": 0.004}}}, "structure": {"cell": {"a": 7.343, "c": 8.434}, "sites": [["Rb", "2a", 0, 0, 0], ["Rb", "2c", 0, 0.5, 0.25], ["Mn", "2b", 0, 0, 0.5], ["Sn", "2d", 0, 0.5, 0.75], ["S", "8g", 0.1534, 0.2602, 0.6086]], "relaxed_in": "r²SCAN+rVV10", "starting_structure": "a calculated one from the Alexandria database"}, "ground_state": {"method": "r²SCAN+rVV10", "program": "dft", "energy_above_hull_meV_per_atom": 21, "magnetic_order": "antiferromagnetic"}, "notes_on_the_results": {"notes": ["Spin–orbit coupling is added to the collinear state by second variation. In r²SCAN the spin moments within atomic spheres are Mn ±4.16 μB. Without spin–orbit coupling, and on a rough k-mesh, the gap is about 1.8 eV.", "The spins come out lying in the plane at right angles to c. Along c they cost 0.071 meV per magnetic atom more, so K = −0.050 MJ/m³. In our tests on insulators semilocal functionals have missed by as much as this K, so which direction is easiest is in some doubt.", "In meV per magnetic atom, the energy along a less that along c is made of −0.061 from spin–orbit coupling in second variation and −0.010 from the dipolar fields between the atoms (without a sample's shape). Half the change in each element's spin–orbit energy is Rb +0.000, Mn −0.045, Sn −0.010, S −0.007. That splits what two elements cause together equally between them, and would add up to the first part if second order were exact.", "Orbital moments are means over a site's atoms, projected on orthogonalised (Löwdin) atomic orbitals, in second variation, and positive where parallel to the atom's spin.", "The dipolar part is summed over the spin density of the run without spin–orbit coupling. It leaves out each atom's field on itself, taking an atom to be all the points that lie nearest to it. With touching spheres as the atoms, it would be +0.001 meV per magnetic atom, in place of −0.010.", "In its projected form, r²SCAN sees the spin density only along the direction that is being tested, so a tilt of the spins away from that direction has no exchange field.", "The finest k-mesh has 216 points, with a smearing of 0.05 eV. The directions are compared by their free energies at that smearing. The PAW data and the cutoff, of 528 eV, are the defaults of the DFT code."]}, "run_times": {"this_property": ["r²SCAN single point (16 atoms, 3×3×3 k-mesh, spin-polarised): 22 s on 4 vCPUs (Intel Xeon).", "NumPy and SciPy, dipolar sum over the spin density: 16 s on 4 vCPUs (Intel Xeon).", "r²SCAN single point with force-theorem magnetic anisotropy, continued from the converged state (16 atoms, 3×3×3 k-mesh, 6×6×6 k-mesh for the non-self-consistent bands, spin-polarised): 3.7 min on 4 vCPUs (Intel Xeon).", "Together these used 17 vCPU-minutes."]}}